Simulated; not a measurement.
{"formula": "Rb2Hg3Sn2S8", "space_group": "P2_1/c", "property": "relaxed structure and formation energy", "method": {"name": "r²SCAN+rVV10", "program": "dft", "known_error": "On compounds with a large volume per atom in our tests, it missed measured formation enthalpies by 0.06 eV per atom and volumes by 1.7% on average. Its competing phases and elements may have used any of our builds. Put on one zero, their energies agreed within 0.13 meV per atom in nine of ten, but about one magnetic run in fifty ended in another state."}, "notes": ["The values with spin–orbit coupling rest on a further run, with no atom moved. All the others leave it out.", "The hull is built from a list of measured and predicted phases of these elements, in the same method. Most of those were relaxed by a learned potential and then loosely by DFT, which in a few left the potential's cell as it was.", "A label such as Hg1 counts that element's sites, in the structure's order.", "Our list of phases has no other structure of this formula, so none was compared.", "The gap in r²SCAN+rVV10 is typically 20 to 30% too narrow, by our tests."], "structure": {"cell": {"a": 10.151, "b": 6.551, "c": 13.314, "beta": 96.74}, "sites": [["Rb", "4e", 0.2296, 0.154, 0.3109], ["Hg", "2a", 0, 0, 0], ["Hg", "4e", 0.5008, 0.7111, 0.3897], ["Sn", "4e", 0.2791, 0.6883, 0.081], ["S", "4e", 0.0729, 0.7024, 0.6415], ["S", "4e", 0.2664, 0.6818, 0.4105], ["S", "4e", 0.27, 0.1787, 0.5743], ["S", "4e", 0.4645, 0.6747, 0.6812]], "relaxed_in": "r²SCAN+rVV10", "before_relaxation": {"source": "a calculated one from the Materials Project", "space_group": "P2_1/c", "cell": {"a": 10.336, "b": 6.741, "c": 13.819, "beta": 97.67}, "sites": [["Rb", "4e", 0.222, 0.1597, 0.3081], ["Hg", "2a", 0, 0, 0], ["Hg", "4e", 0.4979, 0.7039, 0.3797], ["Sn", "4e", 0.2851, 0.6831, 0.0756], ["S", "4e", 0.0812, 0.705, 0.6343], ["S", "4e", 0.2662, 0.6959, 0.4086], ["S", "4e", 0.2754, 0.1768, 0.5748], ["S", "4e", 0.4684, 0.6811, 0.6774]]}}, "values": {"formation_energy_eV_per_atom": -0.651, "energy_above_hull_meV_per_atom": 8, "cohesive_energy_eV_per_atom": 3.01, "band_gap_eV": 2.09, "gap_is_direct": false, "least_direct_gap_eV": 2.11, "density_g_per_cm3": 4.78, "volume_Å3_per_atom": 29.31, "magnetic_order": "none", "formation_energy_with_spin_orbit_eV_per_atom": -0.654, "band_gap_with_spin_orbit_eV": 2.08, "least_direct_gap_with_spin_orbit_eV": 2.1, "dimensions_of_bonding": 3, "is_polar": false, "nearest_neighbours_Å": {"Hg–S": 2.35, "Sn–S": 2.35, "Rb–S": 3.29}, "neighbours": {"Rb": "8 S at 3.29 to 3.78 Å", "Hg1": "2 S at 2.35 Å (180° apart) [2 more S at 3.30 Å]", "Hg2": "4 S (2 at 2.43 to 2.44 and 2 at 2.73 to 2.86 Å, the nearest two 158° apart) [HgS₄, with angles of 85 to 158°]", "Sn": "4 S (1 at 2.35, 2 at 2.41 and 1 at 2.44 Å) [SnS₄ tetrahedron, angles 105 to 115°]", "S1, S2 and S3": "1 Hg at 2.35 to 2.44 Å, 1 Sn at 2.41 to 2.44 Å (Hg–S–Sn 96 to 105°) and 2 Rb at 3.34 to 3.71 Å", "S4": "1 Sn at 2.35 Å, 2 Hg at 2.73 and 2.86 Å and 2 Rb at 3.29 and 3.78 Å"}, "shortest_distances_of_other_pairs_Å": {"Hg–Sn": 3.56}, "lowest_mixture_of_other_formulas": [{"formula": "Rb2Sn2S5", "space_group": "C2/c", "share_of_atoms": 0.6, "formation_energy_eV_per_atom": -0.938, "structure_is_by_analogy": true}, {"formula": "HgS", "space_group": "P3_221", "share_of_atoms": 0.4, "formation_energy_eV_per_atom": -0.242, "structure_is_from": "the Materials Project"}], "energy_above_that_mixture_meV_per_atom": 8}, "measured": ["Measured on Rb2Hg3Sn2S8 (monoclinic): band gap 2.4 eV.", "Measured on Rb2Hg3Sn2S8 (monoclinic): density 4.77 g/cm³ (calculated from X-ray cell).", "Measured on Rb2Hg3Sn2S8 (monoclinic): density 4.77 g/cm³ (from X-ray cell)."], "notes_on_the_results": {"notes": ["DFT reaches this structure both by itself and after a learned potential has taken the relaxation's first steps. No distortion of lower symmetry was looked for, except any that an order of spins or orbitals brings, so the crystal may be unstable against one.", "Through its 2 S, Hg1 shares corners with 2 Sn. Through its 4 S, Hg2 shares corners with 2 Hg (Hg–S–Hg 125°) and 4 Sn. Through its 4 S, Sn shares corners with 5 Hg. That count leaves out Rb.", "The formation energy is relative to bcc Rb, solid Hg, grey Sn and orthorhombic S₈.", "No moments survive from a start with parallel spins.", "The band gap is indirect, from a point near k = (0.16, 0.41, −0.14) to Γ. The least direct gap lies at Γ. Here k is in the reciprocal axes of the conventional cell."]}, "run_times": {"relaxation_and_ground_state": ["r²SCAN+rVV10 single point, 2 runs (30 atoms, 12 k-points, spin-polarised): 12 to 18 s each on 16 vCPUs.", "r²SCAN+rVV10 single point, 2 runs (30 atoms): 33 s (12 k-points) and 47 s (48 k-points) on 4 vCPUs (Intel Xeon).", "r²SCAN+rVV10 relaxation (30 atoms, 12 k-points, 6 steps): 4 s on one H100 GPU.", "r²SCAN+rVV10 relaxation (30 atoms, 8 k-points, 6 steps): 42 s on 4 vCPUs (Intel Xeon Platinum 8488C).", "r²SCAN+rVV10 single point with band energies, 3 runs (30 atoms, 12 k-points): from 11 s (bands at 17 k-points) to 36 s (bands at 48 k-points) on 16 vCPUs (AMD EPYC), summing to 65 s.", "r²SCAN+rVV10+SOC single point with band energies (30 atoms, 12 k-points, bands at 13 k-points): 41 s on 16 vCPUs (AMD EPYC).", "Together these used 44 vCPU-minutes and 4 s of an H100."]}}